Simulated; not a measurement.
{"formula": "Rb2KUF6", "space_group": "P2_1/c", "property": "relaxed structure and formation energy", "method": {"name": "r²SCAN+U (U = 1 eV on uranium)", "program": "dft", "known_error": "On oxides and halides of Ce and uranium in our tests, it missed measured formation enthalpies by 0.04 eV per atom on average."}, "notes": ["A learned potential took the relaxation's first steps, and DFT finished it. No distortion of lower symmetry was looked for, except any that an order of spins or orbitals brings, so the crystal may be unstable against one.", "The values with spin–orbit coupling rest on a further run, with no atom moved and the spins started along c. All the others leave it out.", "The hull is built from a list of measured and predicted phases of these elements, in the same method. Most of those were relaxed by a learned potential and then loosely by DFT, which in a few left the potential's cell as it was.", "The energies of the metals with a U, and of O₂, F₂ and Cl₂, each have a shift that is fitted to measured formation enthalpies.", "In our tests on fluorides of Cr and Co, the method favoured the metal's higher valence by about 0.2 eV per metal atom, which bears on the energy above the hull.", "A label such as F1 counts that element's sites, in the structure's order.", "The formation energy is relative to bcc Rb, bcc K, uranium's fitted energy and F₂'s fitted energy.", "Our list of phases has no other structure of this formula, so none was compared.", "The moments on uranium are the spins alone, without the orbital moment, which opposes the spin and is usually as large or larger. The real moments on uranium, and their order, may be quite different, or they may vanish.", "Uranium has no stable isotope, so this crystal is radioactive.", "The formation energy isn't corrected for spin–orbit coupling.", "In our tests on UO₂, CeO₂ and CeF₃, the gap in r²SCAN+U was about 1 to 3 eV too narrow (against the measured gaps in Chen and Kaltsoyannis, J. Phys. Chem. C 126, 11426, 2022; Lukens et al., Chemical Science, 2023; and Itoh et al., Journal of Luminescence, 2009).", "With spin–orbit coupling a gap in r²SCAN+U is usually too narrow, so it needn't be nearer the real one than the gap without.", "r²SCAN+U can choose the wrong magnetic order, or give one to a crystal that really has none."], "caution": "Some of these results are doubtful; see the notes after them.", "structure": {"cell": {"a": 6.609, "b": 6.832, "c": 11.34, "beta": 124.38}, "sites": [["Rb", "4e", 0.2263, 0.0528, 0.7454], ["K", "2a", 0, 0, 0], ["U", "2d", 0.5, 0, 0.5], ["F", "4e", 0.1681, 0.1896, 0.4499], ["F", "4e", 0.2463, 0.7264, 0.4328], ["F", "4e", 0.3769, 0.0513, 0.2656]], "relaxed_in": "r²SCAN+U (U = 1 eV on uranium)", "before_relaxation": {"source": "a calculated one from the Alexandria database", "space_group": "P2_1/c", "cell": {"a": 6.726, "b": 6.891, "c": 11.61, "beta": 124.66}, "sites": [["Rb", "4e", 0.2305, 0.0446, 0.7463], ["K", "2a", 0, 0, 0], ["U", "2d", 0.5, 0, 0.5], ["F", "4e", 0.1782, 0.1909, 0.4512], ["F", "4e", 0.2482, 0.7331, 0.4348], ["F", "4e", 0.3759, 0.049, 0.2711]]}}, "values": {"formation_energy_eV_per_atom": -3.344, "energy_above_hull_meV_per_atom": 37, "band_gap_eV": 0.88, "gap_is_direct": true, "least_direct_gap_eV": 0.88, "density_g_per_cm3": 4.42, "volume_Å3_per_atom": 21.13, "magnetic_order": "ferromagnetic", "kind_of_order_is_decided_in_this_method": false, "net_moment_μB_per_formula_unit": 3.0, "band_gap_with_spin_orbit_eV": 0.62, "dimensions_of_bonding": 3, "is_polar": false, "nearest_neighbours_Å": {"U–F": 2.32, "K–F": 2.6, "Rb–F": 2.79}, "neighbours": {"Rb": "8 F at 2.79 to 3.54 Å [1 more F at 3.98 Å]", "K": "6 F (2 at 2.60, 2 at 2.63 and 2 at 2.65 Å) [KF₆ octahedron, angles 84 to 96°]", "U": "6 F (2 at 2.32 and 4 at 2.33 Å) [UF₆ octahedron]", "F1": "1 U at 2.32 Å, 1 K at 2.60 Å and 3 Rb (1 at 2.81, 1 at 3.10 and 1 at 3.29 Å)", "F2": "1 U at 2.33 Å, 1 K at 2.65 Å and 3 Rb (1 at 2.80, 1 at 3.00 and 1 at 3.54 Å)", "F3": "1 U at 2.33 Å, 1 K at 2.63 Å and 2 Rb at 2.79 and 2.85 Å"}, "shortest_distances_of_other_pairs_Å": {"Rb–K": 3.82, "Rb–U": 3.88}, "lowest_mixture_of_other_formulas": [{"formula": "RbUF4", "space_group": "Pnma", "share_of_atoms": 0.6, "formation_energy_eV_per_atom": -3.695, "structure_is_from": "our own calculations"}, {"formula": "KF", "space_group": "Fm-3m", "share_of_atoms": 0.2, "formation_energy_eV_per_atom": -2.939, "structure_is_from": "the Materials Project"}, {"formula": "RbF", "space_group": "Fm-3m", "share_of_atoms": 0.2, "formation_energy_eV_per_atom": -2.881, "structure_is_from": "the Materials Project"}], "energy_above_that_mixture_meV_per_atom": 37}, "notes_on_the_results": {"notes": ["The lowest orders that were compared lie within 1 meV per magnetic atom of each other, so in this method the crystal would order only below about 10 K, if at all, unless other pairs of spins couple more strongly.", "The magnetic order is undecided, since the lowest states are too close to rank with confidence.", "The gap depends on the order: in r²SCAN+U and on the same k-points, another state, with opposed spins and no net moment, has a gap that is 0.06 eV wider.", "Occupations of the f shells' natural orbitals, out of 1 for each spin, with U = 1 eV on uranium: U, majority 1.00 × 3, 0.05, 0.04 × 2, 0.00 and minority 0.04 × 3, 0.02 × 2, 0.01, 0.00. These 5f orbitals are found without spin–orbit coupling, which would mix them, so the real states are combinations of them.", "The electrons with a U may settle in several states, and this is the lowest that a search found in this cell.", "The band gap is direct, at Γ. Both edges of the gap belong to the majority spin."]}, "run_times": {"relaxation_and_ground_state": ["The learned potential PET-OMat, first guess at the structure, which DFT may not use (20 atoms): 11 s on 4 vCPUs (AMD EPYC).", "r²SCAN+U single point, 5 runs (20 atoms): from 34 s (18 k-points, spin-polarised, light settings) to 13 min (24 k-points, spin-polarised) on 4 vCPUs (Intel Xeon), summing to 17 min.", "r²SCAN+U single point, 15 runs (spin-polarised): from 17 s (20 atoms, 36 k-points, light settings) to 2.1 min (20 atoms, 96 k-points) on 16 vCPUs (Intel Xeon), summing to 12 min.", "r²SCAN+U search for the lowest filling of the orbitals, 2 runs (20 atoms, 8 k-points, spin-polarised, light settings): 34 s to 7.5 min each on 4 vCPUs (Intel Xeon).", "r²SCAN+U relaxation (20 atoms, 48 k-points, spin-polarised, 7 steps): 8.2 min on 16 vCPUs (Intel Xeon).", "r²SCAN+U single point with band energies, 3 runs (20 atoms, spin-polarised): from 49 s (36 k-points, bands at 13 k-points) to 92 s (96 k-points, bands at 120 k-points) on 16 vCPUs (Intel Xeon), summing to 3.6 min.", "r²SCAN+U+SOC single point with band energies, 2 runs (20 atoms, 36 k-points): 6.8 min (bands at 13 k-points) and 19 min (with a search for the band edges over many further k-points) on 16 vCPUs (Intel Xeon).", "Together these used 15 vCPU-hours."]}}